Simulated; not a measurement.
{"film": "amorphous In–Ga–Zn oxide (In:Ga:Zn = 1:3:6)", "defect": "one added H", "series": "Added H atoms in amorphous In–Ga–Zn oxide (In:Ga:Zn = 1:3:6), from site to site", "method": "Plane-wave PAW DFT in our DFT code, at the one k-point (¼, ¼, ¼) and at the film's own fixed lattice. r²SCAN found the structures, with the middle of a smooth cutoff at 330 eV in the searches and then at 540 eV. HSE06, DD-PBE0 and HISS are single points at those structures, at 510 eV. DD-PBE0 has 1/ε∞ = 0.288 of exact exchange, by the film's calculated ε∞, and HISS is a double range-separated hybrid. An even number of electrons was relaxed without spin, and then tested for a lower magnetic state in r²SCAN, but in the hybrids only at saddles with a narrow gap. \"HSE06, relaxed\" is no single point, but has each structure converged again in HSE06. At each charge DFT relaxed starting structures about the site, and for a full shell that stayed there a learned potential proposed more. The lowest form at the site was taken, which needn't be the lowest in the cell. Where hops were searched, it then settled, step by step, into any lower minimum that it reaches with its electrons kept, either over less than 0.2 eV or, if that minimum is no hop away, by a way no higher than its lowest hop. Values are for the settled form unless they say otherwise. H was searched throughout one sphere, of radius 3.5 Å about an O, so its forms lie at different places. At +1 it's a hydroxyl. At −1 it was searched as H⁻ on metal, and separately as a hydroxyl beside two electrons that metals trap within 4.2 Å of the H, and a level takes the lower of those in each method unless it says otherwise. That second search mostly began by drawing two metals together as the O between them made way. It had no learned potential, hops or settling, so how fast its form arises is unknown, and charge 0 wasn't started from it. A hop moves an O or H by over 1.5 Å to another site, or changes what an H is bonded to. It keeps any trapped electrons at every minimum and saddle on its way, and in r²SCAN has a barrier back of at least 0.15 eV. Its barrier is r²SCAN's highest saddle over the start, with no zero-point energy or correction for images. Where it has several, those within 0.1 eV of that one were tested too, and some lower ones, as where its prefactor is large. Its rate adds the waiting time over any of them that lengthens the wait by a quarter or more in some method. An untested one may still be the slowest. A rate is along that one way, and counts no time in any minimum but the start. A hop's end may fall further. A single hop may be undone, so these aren't the activation energies of diffusion. Climbing-image nudged elastic bands (NEBs) ran towards the likeliest neighbouring minima. A saddle was sought at each hump, and any that converged was relaxed down both sides, until saddles, or NEBs with no hump, joined the two ends, or a few rounds had run. The lowest hops found are given, with each sort of end in turn. Rates are from harmonic transition-state theory with quantum modes and no thermal expansion, times Skodje and Truhlar's tunnelling factor for a parabolic barrier. A prefactor is one saddle's rate divided by exp(−barrier/kT), so it includes the zero-point energy, which the barrier leaves out. Every method's rate has r²SCAN's prefactor, in which any other mode within 15 cm⁻¹ of zero counts as 15. The modes are the whole cell's, at the lower cutoff. Structures and charges are r²SCAN's. In, Ga and Zn count as bonded to O within 2.65, 2.35 and 2.5 Å, and to H within 2.45, 2.2 and 2.25. A bond to O is broken or made if it passes that by 0.15 Å on both sides. Coordinates are in Å from the O, the vacant site, the H or the middle of two H.", "film's_making": "The film is modelled by 8 cubic, periodic and stoichiometric cells of 154 atoms, with no surface and no hydrogen of their own. A learned potential cooled each from a melt, at 10 K/ps from 1,900 to 700 K, at no pressure. r²SCAN relaxed the cells to zero pressure, though a cube keeps a shear stress of about 1 GPa, and aged them: it put a vacancy (neutral, and +2) or a proton at each O, or a hydride beside each metal atom, relaxed, undid that and relaxed again, and kept any form that was over 0.04 eV lower with no O–O or metal–metal bond. A wider search can still find lower ones. A sputtered or ALD film isn't made so, and its structure may differ.", "known_errors": "At 34 sites r²SCAN's search was repeated with twice the effort and another seed. Of their 50 lowest barriers, 37 stayed within 0.05 eV. The rest moved by a median of 24%, and three several-fold, mostly as the defect began in another form. At the full cutoff and with opposite finite differences, 12 hops' r²SCAN prefactors moved by 0.08 of a decade (root mean square; 20%), but the harmonic approximation itself wasn't tested. Converged again in cells eight times as large, in r²SCAN at the lower cutoff, 61 barriers moved by 0.10 eV (root mean square; 12% of their mean), and most where the defect rearranges the film widely. Nine more had saddles whose filled level lay over r²SCAN's conduction edge or within 0.3 eV of it, and at least four of those ionised. Even with their electrons kept at the defect, the nine fell by 25% on average (17% in HSE06 at those structures), and two by over 75%. At the same structures, 31 r²SCAN barriers differed in VASP by 0.05 eV (root mean square; 6%). Against the RPA at the same structures, 36 barriers of defects with H were on average 12% lower in r²SCAN, and 7 to 8% in HSE06 and DD-PBE0, while HISS's scattered by 12%. For 24 of bare vacancies, the root mean square difference was 5% in HSE06 and DD-PBE0, 10% in r²SCAN and 14% in HISS. ", "lab_check": "We found no measurement of single hops in a film, or of H⁻'s, so only H⁺'s long-range diffusion was tested. For H⁺ in crystalline In₂O₃, HSE06's diffusivity at 450 °C was 6 times the measured one, within our bar of 30 times, but its activation energy was 44% (0.21 eV) too high, which misses our bar of 25%. In amorphous InGaZnO₄, HSE06's diffusivity (a geometric mean of eight cells) was off from four measured ones by a factor of 12 (from the logarithms' root mean square), within the bar of 30, being about 12 times too low at 100 °C and 19 times too high at 400. Its activation energy was 54% (0.44 eV) over the slope through those four, which misses the bar of 25%, and the other methods' were 46 to 68% over. The search was widened after the first comparison, in which HSE06 had a factor of 14 and 61%. The four are from one study, by way of a later paper's figure, of films rich in H whose ratio we took to be 1:1:1, and don't lie on one line: deuterium's slope up to 200 °C is 0.89 eV, and H's from 300 °C is 1.29. In crystalline ZnO, where we set no bar as measured slopes disagree, HSE06's diffusivity at 300 °C was about 85 times two measured ones, which traps may lower. Models of films' anneals and transistors' drift that were built on like calculations have missed their tests against measurements.", "cell": {"atoms": "In7 Ga21 Zn42 O84", "side_Å": 12.47, "film's_density_g/cm³": 5.44}, "site": "cell 4, site 108, an O that was chosen at random, apart from its cell's others, but its defect then led to a lower form of the cell, in which it needn't be a typical one", "charges": [{"charge": "+1", "start": {"hydrogen_is": "a hydroxyl", "hydrogen": [{"nearest_O_Å": 1.028, "next_O_Å": 1.52, "between_those_O_Å": 2.54, "nearest_O's_metals": "Zn at 2.04 Å (5 O), Zn at 2.09 Å (4 O), In at 2.15 Å (6 O)", "Bader_charge_e": 0.64}]}, "search": "34 relaxations at neighbouring places, 45 NEBs and 42 saddles", "hops": [{"hop": "the proton moves to another O", "saddles_on_the_way": 2, "at_the_highest": "H turns on its O", "H_moves_Å": [3.27], "film's_change": {"furthest_move": "Zn by 0.77 Å", "move_over_0.5_Å": "2 Zn and 1 O", "bonds_broken": "2 Zn–O", "bonds_made": "2 Zn–O"}, "saddle": {"its_unstable_mode_moves_most": "H", "hydrogen": [{"nearest_O_Å": 0.963, "next_O_Å": 2.52, "between_those_O_Å": 2.86, "nearest_O's_metals": "Ga at 1.87 Å (4 O), Zn at 1.91 Å (4 O)", "Bader_charge_e": 0.58}], "atoms_within_3.5_Å_of_the_moving_H_xyz": "H 0.00 0.00 0.00; O 0.04 0.88 -0.39; Ga -1.42 1.83 0.30; Zn 0.83 0.80 -2.13; O -2.03 -0.92 -1.17; O 1.77 -0.60 1.73; Zn 1.47 -2.07 0.63; O -2.02 1.03 1.81; O 0.24 -0.88 -3.03; Zn -1.86 -2.56 -0.22; O 0.04 -3.17 -0.27; O 2.42 -2.08 -1.25; Zn 0.64 -2.65 -2.13; O 2.44 2.36 0.78", "imaginary_wavenumber_cm⁻¹": 479}, "end": {"hydrogen_is": "a hydroxyl", "hydrogen": [{"nearest_O_Å": 1.038, "next_O_Å": 1.47, "between_those_O_Å": 2.5, "nearest_O's_metals": "Ga at 1.86 Å (4 O), Zn at 1.91 Å (4 O)", "Bader_charge_e": 0.63}]}, "end_over_the_start_eV": {"r²SCAN": 0.2, "HSE06": 0.16, "DD-PBE0": 0.15, "HISS": 0.15, "HSE06, relaxed": 0.16}, "barrier_eV": {"r²SCAN": 0.6, "HSE06": 0.61, "DD-PBE0": 0.6, "HISS": 0.6, "HSE06, relaxed": 0.61}, "barrier's_range_across_methods": {"eV": 0.02, "percent_of_their_mean": 3}, "zero-point_change_eV": 0.0, "rates": {"100 °C": {"prefactor_THz": 9.2, "log10_of_the_rate_per_second": {"r²SCAN": 4.8, "HSE06": 4.7, "DD-PBE0": 4.9, "HISS": 4.9, "HSE06, relaxed": 4.7}, "range_in_decades": 0.2, "H's_rate_over_D's": 1.1}, "250 °C": {"prefactor_THz": 12.0, "log10_of_the_rate_per_second": {"r²SCAN": 7.3, "HSE06": 7.2, "DD-PBE0": 7.3, "HISS": 7.3, "HSE06, relaxed": 7.2}, "range_in_decades": 0.2, "H's_rate_over_D's": 1.1}, "400 °C": {"prefactor_THz": 14.0, "log10_of_the_rate_per_second": {"r²SCAN": 8.6, "HSE06": 8.6, "DD-PBE0": 8.7, "HISS": 8.7, "HSE06, relaxed": 8.6}, "range_in_decades": 0.1, "H's_rate_over_D's": 1.1}}}, {"hop": "the proton moves to another O", "saddles_on_the_way": 3, "at_the_highest": "a rearrangement on the way", "H_moves_Å": [2.93], "film's_change": {"furthest_move": "Zn by 2.27 Å", "move_over_0.5_Å": "2 Zn and 1 O", "bonds_broken": "2 Zn–O", "bonds_made": "4 Zn–O"}, "saddle": {"its_unstable_mode_moves_most": "Zn", "hydrogen": [{"nearest_O_Å": 0.969, "next_O_Å": 2.34, "between_those_O_Å": 3.29, "nearest_O's_metals": "Zn at 1.89 Å (3 O), Zn at 2.06 Å (5 O), In at 2.25 Å (6 O)", "Bader_charge_e": 0.56}], "atoms_within_3.5_Å_of_the_moving_H_xyz": "H 0.00 0.00 0.00; O 0.89 -0.32 0.20; Zn -1.09 1.75 -0.86; Zn 0.53 -2.18 0.11; O -2.27 0.58 0.13; O 0.72 1.41 -1.76; Zn 0.94 -0.07 2.24; O -1.22 -1.93 -0.92; In 2.14 -0.23 -1.68; O -0.65 -1.20 2.49; Zn -2.08 0.03 2.07; Ga -2.83 -1.19 -0.43; O -0.72 1.42 2.67; O -0.59 3.23 0.18; O 2.18 1.42 2.30", "imaginary_wavenumber_cm⁻¹": 85}, "end": {"hydrogen_is": "a hydroxyl", "hydrogen": [{"nearest_O_Å": 0.967, "next_O_Å": 2.76, "between_those_O_Å": 2.99, "nearest_O's_metals": "Zn at 2.00 Å (4 O), Zn at 2.20 Å (4 O), In at 2.23 Å (6 O)", "Bader_charge_e": 0.59}]}, "end_over_the_start_eV": {"r²SCAN": 0.36, "HSE06": 0.38, "DD-PBE0": 0.33, "HISS": 0.25, "HSE06, relaxed": 0.38}, "barrier_eV": {"r²SCAN": 1.21, "HSE06": 1.29, "DD-PBE0": 1.29, "HISS": 1.31, "HSE06, relaxed": 1.29}, "barrier's_range_across_methods": {"eV": 0.1, "percent_of_their_mean": 8}, "zero-point_change_eV": 0.02, "other_saddles_that_slow_it": [{"over_r²SCAN's_highest_eV": {"r²SCAN": -0.03, "HSE06": -0.07, "DD-PBE0": -0.12, "HISS": -0.23}, "imaginary_wavenumber_cm⁻¹": 401, "zero-point_change_eV": 0.03, "prefactor_THz": {"100 °C": 10.0, "250 °C": 15.0, "400 °C": 18.0}}], "rates": {"100 °C": {"prefactor_THz": 5.9, "log10_of_the_rate_per_second": {"r²SCAN": -3.7, "HSE06": -4.7, "DD-PBE0": -4.6, "HISS": -5.0, "HSE06, relaxed": -4.7}, "range_in_decades": 1.2, "H's_rate_over_D's": 0.8}, "250 °C": {"prefactor_THz": 8.5, "log10_of_the_rate_per_second": {"r²SCAN": 1.1, "HSE06": 0.4, "DD-PBE0": 0.5, "HISS": 0.3, "HSE06, relaxed": 0.5}, "range_in_decades": 0.8, "H's_rate_over_D's": 0.9}, "400 °C": {"prefactor_THz": 11.0, "log10_of_the_rate_per_second": {"r²SCAN": 3.8, "HSE06": 3.3, "DD-PBE0": 3.4, "HISS": 3.2, "HSE06, relaxed": 3.3}, "range_in_decades": 0.6, "H's_rate_over_D's": 0.9}}, "notes": ["Its rates, and H's over D's (in r²SCAN), count the other saddle given too, while the barrier and the prefactor beside them are those of r²SCAN's highest alone. A height over it is from single points at both saddles, as the search left them, with spin tested only at a narrow gap. Relaxed HSE06 takes HSE06's."]}, {"hop": "the proton moves to another O", "saddles_on_the_way": 1, "H_moves_Å": [1.42], "film's_change": {"furthest_move": "O by 0.73 Å", "move_over_0.5_Å": "1 O", "bonds_broken": "1 Zn–O", "bonds_made": "1 Zn–O"}, "saddle": {"its_unstable_mode_moves_most": "H", "hydrogen": [{"nearest_O_Å": 1.21, "next_O_Å": 1.26, "between_those_O_Å": 2.38, "nearest_O's_metals": "Ga at 1.87 Å (4 O), Zn at 1.95 Å (4 O), Zn at 2.21 Å (5 O)", "Bader_charge_e": 0.62}], "atoms_within_3.5_Å_of_the_moving_H_xyz": "H 0.00 0.00 0.00; O -0.53 -0.12 1.08; O 0.96 0.44 -0.69; Zn 1.17 1.30 1.09; Zn 2.03 -1.17 -0.01; O -1.31 -1.12 -1.82; Zn -1.90 1.28 1.11; Ga -0.29 -1.87 1.70; O 0.68 -2.51 0.28; O -2.16 1.70 -0.80; O 2.40 -0.28 1.79; Ga -2.68 -0.06 -1.37; O -0.45 2.55 1.70; Zn -0.77 2.71 -1.67; In 2.15 0.69 -2.45", "imaginary_wavenumber_cm⁻¹": 1096}, "end": {"hydrogen_is": "a hydroxyl", "hydrogen": [{"nearest_O_Å": 0.991, "next_O_Å": 1.93, "between_those_O_Å": 2.66, "nearest_O's_metals": "Ga at 1.93 Å (4 O), Zn at 2.00 Å (4 O), Zn at 2.36 Å (5 O)", "Bader_charge_e": 0.62}]}, "end_over_the_start_eV": {"r²SCAN": 1.05, "HSE06": 1.1, "DD-PBE0": 1.12, "HISS": 1.19, "HSE06, relaxed": 1.1}, "barrier_eV": {"r²SCAN": 1.25, "HSE06": 1.33, "DD-PBE0": 1.36, "HISS": 1.48, "HSE06, relaxed": 1.33}, "barrier's_range_across_methods": {"eV": 0.23, "percent_of_their_mean": 17}, "zero-point_change_eV": -0.14, "rates": {"100 °C": {"prefactor_THz": 2700.0, "log10_of_the_rate_per_second": {"r²SCAN": -1.5, "HSE06": -2.5, "DD-PBE0": -3.0, "HISS": -4.6, "HSE06, relaxed": -2.5}, "range_in_decades": 3.1, "H's_rate_over_D's": 3.2}, "250 °C": {"prefactor_THz": 920.0, "log10_of_the_rate_per_second": {"r²SCAN": 2.9, "HSE06": 2.2, "DD-PBE0": 1.8, "HISS": 0.7, "HSE06, relaxed": 2.2}, "range_in_decades": 2.2, "H's_rate_over_D's": 2.3}, "400 °C": {"prefactor_THz": 550.0, "log10_of_the_rate_per_second": {"r²SCAN": 5.4, "HSE06": 4.8, "DD-PBE0": 4.5, "HISS": 3.6, "HSE06, relaxed": 4.8}, "range_in_decades": 1.7, "H's_rate_over_D's": 1.9}}}], "notes": ["It also shifts to and from a neighbouring place, over less than 0.2 eV and with too low a barrier back to count as a hop."]}, {"charge": "−1", "start": {"hydrogen_is": "H on metal", "hydrogen": [{"nearest_O_Å": 2.534, "its_metals": "Ga at 1.60 Å (3 O), Zn at 1.96 Å (4 O), Zn at 2.06 Å (4 O)", "Bader_charge_e": -0.44}]}, "search": "22 relaxations at neighbouring places, 25 NEBs and 31 saddles", "ionising": "It can give electrons to the conduction band, as it becomes a hydroxyl. In r²SCAN the lowest such way found has its top 1.63 eV over the start. That is only an upper bound, and has no rate, since the band lies well over its true edge at this k-point.", "hops": [{"hop": "from H on metal to a hydroxyl", "saddles_on_the_way": 1, "H_moves_Å": [1.83], "film's_change": {"furthest_move": "Zn by 0.59 Å", "move_over_0.5_Å": "1 Zn", "bonds_broken": "1 Zn–O"}, "saddle": {"its_unstable_mode_moves_most": "H", "hydrogen": [{"nearest_O_Å": 1.306, "next_O_Å": 2.61, "between_those_O_Å": 3.23, "nearest_O's_metals": "Zn at 1.94 Å (4 O), Zn at 2.01 Å (4 O), Zn at 2.18 Å (4 O), Zn at 2.26 Å (5 O)", "its_metals": "Ga at 1.82 Å (3 O), Zn at 1.98 Å (4 O)", "Bader_charge_e": 0.08}], "atoms_within_3.5_Å_of_the_moving_H_xyz": "H 0.00 0.00 0.00; O -0.12 0.37 -1.25; Ga 0.80 -0.97 1.31; Zn 0.46 1.92 0.18; Zn 0.27 -1.84 -1.56; O 1.53 -2.12 0.00; O -1.36 -2.22 -0.49; Zn -1.36 1.06 2.25; Zn -1.73 1.06 -2.08; Zn 1.33 1.04 -2.47; O -1.03 2.62 1.15; O -2.43 -0.57 1.80; Zn -2.88 -1.12 -0.05; O 2.35 2.09 0.48; O 2.10 -0.49 2.56; O 0.01 -2.10 2.75; O 1.05 2.90 -1.57", "imaginary_wavenumber_cm⁻¹": 1268}, "end": {"hydrogen_is": "a hydroxyl", "hydrogen": [{"nearest_O_Å": 0.986, "next_O_Å": 2.63, "between_those_O_Å": 2.86, "nearest_O's_metals": "Zn at 1.95 Å (4 O), Zn at 2.03 Å (4 O), Zn at 2.15 Å (5 O)", "Bader_charge_e": 0.5}], "trapped_electrons": {"of_the_highest_filled_level": "Ga with 3 O has 17% (and gains 0.68 e), Zn with 3 O has 13% (and gains 0.41 e)", "closest_of_those_metals": "Ga–Zn at 2.62 Å, against 3.36 in the perfect film"}}, "end_over_the_start_eV": {"r²SCAN": 0.58, "HSE06": 0.59, "DD-PBE0": 0.64, "HISS": 0.79, "HSE06, relaxed": 0.59}, "barrier_eV": {"r²SCAN": 1.13, "HSE06": 1.18, "DD-PBE0": 1.24, "HISS": 1.44, "HSE06, relaxed": 1.19}, "barrier's_range_across_methods": {"eV": 0.32, "percent_of_their_mean": 26}, "zero-point_change_eV": -0.11, "rates": {"100 °C": {"prefactor_THz": 2300.0, "log10_of_the_rate_per_second": {"r²SCAN": 0.2, "HSE06": -0.6, "DD-PBE0": -1.4, "HISS": -4.1, "HSE06, relaxed": -0.7}, "range_in_decades": 4.3, "H's_rate_over_D's": 4.2}, "250 °C": {"prefactor_THz": 630.0, "log10_of_the_rate_per_second": {"r²SCAN": 4.0, "HSE06": 3.4, "DD-PBE0": 2.8, "HISS": 0.9, "HSE06, relaxed": 3.4}, "range_in_decades": 3.0, "H's_rate_over_D's": 2.3}, "400 °C": {"prefactor_THz": 380.0, "log10_of_the_rate_per_second": {"r²SCAN": 6.2, "HSE06": 5.7, "DD-PBE0": 5.3, "HISS": 3.8, "HSE06, relaxed": 5.7}, "range_in_decades": 2.4, "H's_rate_over_D's": 1.9}}}, {"hop": "H moves among the metals", "saddles_on_the_way": 2, "H_moves_Å": [3.89], "film's_change": {"furthest_move": "O by 1.40 Å", "move_over_0.5_Å": "3 O and 1 Ga", "bonds_made": "1 Ga–O and 2 Zn–O"}, "saddle": {"its_unstable_mode_moves_most": "H", "hydrogen": [{"nearest_O_Å": 2.46, "its_metals": "Zn at 1.68 Å (4 O)", "Bader_charge_e": -0.45}], "atoms_within_3.5_Å_of_the_moving_H_xyz": "H 0.00 0.00 0.00; Zn 0.91 -0.01 1.42; O 0.00 -2.07 1.33; Zn -0.43 -2.36 -0.56; Zn -1.43 1.56 1.42; O 2.05 1.45 0.61; Zn -1.60 -1.21 1.87; O -0.77 -1.50 -2.25; Zn 0.75 -0.39 -2.70; O -0.64 0.44 2.74; O 0.62 1.59 -2.30; Zn 2.89 0.29 -0.67; Ga -1.06 2.11 -1.83; O -1.69 2.46 -0.15; O -2.97 -1.02 0.50; O 2.44 -1.09 -1.99", "imaginary_wavenumber_cm⁻¹": 175}, "end": {"hydrogen_is": "H on metal", "hydrogen": [{"nearest_O_Å": 2.535, "its_metals": "Zn at 1.71 Å (3 O), Zn at 1.81 Å (4 O)", "Bader_charge_e": -0.46}]}, "end_over_the_start_eV": {"r²SCAN": 1.36, "HSE06": 1.42, "DD-PBE0": 1.44, "HISS": 1.56, "HSE06, relaxed": 1.41}, "barrier_eV": {"r²SCAN": 1.6, "HSE06": 1.7, "DD-PBE0": 1.73, "HISS": 1.9, "HSE06, relaxed": 1.69}, "barrier's_range_across_methods": {"eV": 0.3, "percent_of_their_mean": 18}, "zero-point_change_eV": -0.09, "rates": {"100 °C": {"prefactor_THz": 520.0, "log10_of_the_rate_per_second": {"r²SCAN": -6.8, "HSE06": -8.2, "DD-PBE0": -8.6, "HISS": -10.9, "HSE06, relaxed": -8.2}, "range_in_decades": 4.1, "H's_rate_over_D's": 1.6}, "250 °C": {"prefactor_THz": 330.0, "log10_of_the_rate_per_second": {"r²SCAN": -0.8, "HSE06": -1.8, "DD-PBE0": -2.1, "HISS": -3.8, "HSE06, relaxed": -1.8}, "range_in_decades": 2.9, "H's_rate_over_D's": 1.4}, "400 °C": {"prefactor_THz": 270.0, "log10_of_the_rate_per_second": {"r²SCAN": 2.5, "HSE06": 1.7, "DD-PBE0": 1.5, "HISS": 0.2, "HSE06, relaxed": 1.7}, "range_in_decades": 2.3, "H's_rate_over_D's": 1.3}}}]}], "note_on_the_runs": "A run of rough relaxations has up to four, with the time of all and the steps of the longest.", "run_times": ["rough r²SCAN relaxations of a search, in our DFT code, 32 runs (155 atoms): 93 to 618 s each on 8 vCPUs (AMD EPYC, Intel Xeon).", "rough r²SCAN bands, with their saddles and descents, in our DFT code, 137 runs (155 atoms): 101 to 2,724 s each on 8 vCPUs (AMD EPYC, Intel Xeon).", "r²SCAN saddle search and single point, in our DFT code, 5 runs (155 atoms): 175 to 343 s each on 8 vCPUs (AMD EPYC).", "single points in HSE06, DD-PBE0, HISS, with the search for lower states, in our DFT code, 10 runs (155 atoms): 34 to 51 s each on one H200.", "HSE06 saddle search and single point, in our DFT code, 5 runs (155 atoms): 23 to 26 s each on one H200.", "r²SCAN relaxation and single point, in our DFT code, 6 runs (155 atoms): 119 to 172 s each on 8 vCPUs (AMD EPYC).", "HSE06 relaxation and single point, in our DFT code, 5 runs (155 atoms): 18 to 26 s each on one H200.", "the whole cell's rough r²SCAN force constants, by finite differences, in our DFT code, 7 runs (155 atoms): 132 to 141 s each on one H200.", "the whole cell's rough r²SCAN force constants, by finite differences, in our DFT code (155 atoms): 183 s on one H100.", "single points in r²SCAN, HSE06, DD-PBE0, HISS, with the search for lower states, in our DFT code, 2 runs (155 atoms): 41 to 60 s each on one H100."]}